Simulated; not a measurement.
{"formula": "TmAgS2", "space_group": "I4_1md", "property": "spontaneous polarisation and its reversal", "method": {"name": "r²SCAN, by the Berry phase along a path from a relaxed non-polar structure, at 0 K", "program": "Our DFT code, with our own scripts for that structure, the path, the branch and the barrier", "known_error": "In our tests on 22 ferroelectric phases, the polarisation at 0 K was typically 28% from the one measured at finite temperature and usually too high, by half or more in all five with barriers under 5 meV per atom. At worst it was 6.6 times the measured one in SrBi₂Ta₂O₉ and 3.5 times in Sn₂P₂S₆, or 1.9 and 2.3 times other published values, which we took up only after seeing those misses. No measurement tests the barrier or the field."}, "notes": ["The polarisation is the change from the reference, a non-polar structure halfway to the reversed crystal, on the one branch that the Berry phase follows over 6 points of a path from there to the crystal, which are interpolated and not relaxed. It is the charge that this route carries, and one that moves other atoms, or turns whole molecules, can give another size or the opposite sign.", "The reference was relaxed with its symmetry held, and is given with its own axes, origin and order of sites.", "The shifts of the crystal's sites run from the reference to the crystal, and are measured from the mean of the S atoms.", "The reference is the top of the path. Another route could be easier.", "The ideal field comes from the path's steepest slope of the energy against the polarisation, with the whole crystal turning over at once. Real crystals switch at far lower fields, by moving the walls between domains, if they don't break down first.", "References were sought only in the crystal's primitive cell. An antipolar order that needs a larger cell wasn't tried, and could lie far lower, even below the crystal.", "The tests that give the known error had no compound of Tm.", "The remaining notes are on the crystal's structure and ground state.", "A real form can lie above another if it is made at high pressure or temperature. DFT can also misrank two forms, as r²SCAN puts rutile above anatase, and hcp Co above bcc.", "Tm is calculated as trivalent, with its 4f electrons held in the core, so their moment and levels are left out. Its PAW file is pslibrary's, regenerated with an added f projector that was set by agreement with VASP.", "Tm's empty 4f level may really lie below the conduction band, and narrow the gap.", "r²SCAN puts Cu's and Ag's filled d levels too high, so such a compound's gap is typically 0.6 to 1.1 eV too narrow, and can close."], "values": {"spontaneous_polarisation_μC_per_cm2": 11.6, "switching_barrier_upper_bound_meV_per_atom": 3.1, "polar_well_depth_upper_bound_meV_per_atom": 3.1, "ideal_switching_field_upper_bound_MV_per_cm": 3.1, "its_components_along_the_axes_μC_per_cm2": {"c": 11.6}, "quanta_between_branches_μC_per_cm2": {"c": 112}, "shifts_along_the_polarisation_Å": {"Ag": 0.47, "Tm": 0.02, "S1": 0.0, "S2": 0.0}, "reference_band_gap_eV": 1.16, "reference_energy_above_the_crystal_meV_per_atom": 3.1, "reference_structure": {"space_group": "I4_1/amd", "origin_choice": 2, "cell": {"a": 5.366, "c": 11.826}, "sites": [["Ag", "4a", 0, 0.75, 0.125], ["Tm", "4b", 0, 0.25, 0.375], ["S", "8e", 0, 0.25, 0.1474]]}}, "structure": {"cell": {"a": 5.354, "c": 11.871}, "sites": [["Ag", "4a", 0, 0, 0], ["Tm", "4a", 0, 0, 0.4624], ["S", "4a", 0, 0, 0.233], ["S", "4a", 0, 0, 0.6876]], "relaxed_in": "r²SCAN", "starting_structure": "a calculated one from the Materials Project"}, "ground_state": {"method": "r²SCAN", "program": "our DFT code", "energy_above_hull_meV_per_atom": 18, "magnetic_order_without_4f_moments": "none"}, "notes_on_the_results": {"notes": ["The path has a gap at every point that was calculated.", "The remaining notes are on the crystal's structure and ground state.", "The crystal lies 18 meV per atom above another structure of this formula, one built by analogy in space group Pnma."]}, "run_times": {"this_property": ["Our DFT code, r²SCAN relaxation (8 atoms, 75 k-points, 5 steps): 11 s on 4 vCPUs (AMD EPYC).", "Our DFT code, r²SCAN single point (8 atoms, 245 k-points): 11 s on 4 vCPUs (AMD EPYC).", "Our DFT code, r²SCAN single point with band energies, 3 runs (8 atoms, 75 k-points): from 8 s (bands at 42 k-points) to 11 s (bands at 46 k-points) on 4 vCPUs (AMD EPYC), summing to 29 s.", "Our DFT code, r²SCAN single point with Berry-phase polarisation, 6 runs (8 atoms, 8×8×8 k-mesh): 36 to 54 s each on 4 vCPUs (AMD EPYC), summing to 4.6 min.", "Together these used 22 vCPU-minutes."]}}